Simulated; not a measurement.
{"formula": "Pb2Np3S8", "space_group": "C2/m", "property": "band gap", "method": {"name": "HSE06, without phonons or spin–orbit coupling", "program": "dft", "known_error": "We have no test on such magnets, and in our tests on four magnetic dioxides of actinides HSE06 missed the measured gap by 0.3 eV on average."}, "notes": ["Whether the gap is direct is judged in the zone of the magnetic cell, which is twice as large as the crystal's primitive cell and folds its bands.", "Spin–orbit coupling, which is left out, splits a partly filled f shell, and may change this gap markedly.", "The remaining notes are on the crystal's structure and ground state.", "A partly filled 5f shell has several states in r²SCAN, and a calculation can end in one that is up to 0.1 eV per atom above the lowest, with another gap and another ranking of the magnetic orders.", "The ground state's moments on neptunium are the spins alone, without the orbital moments that spin–orbit coupling brings. The real moments on neptunium, and their order, may be quite different, or they may vanish.", "r²SCAN puts the filled 5f levels of neptunium too high and the empty ones too low, so the real gap may be much wider than r²SCAN's.", "r²SCAN+rVV10 can choose the wrong magnetic order, or give one to a crystal that really has none."], "values": {"band_gap_eV": 1.93, "gap_type": "direct", "least_direct_gap_eV": 1.93, "band_gap_with_spin_orbit_eV": null}, "structure": {"cell": {"a": 14.085, "b": 8.028, "c": 6.882, "beta": 109.22}, "sites": [["Pb", "4i", 0.2691, 0, 0.841], ["Np", "2a", 0, 0, 0], ["Np", "4h", 0, 0.2582, 0.5], ["S", "4i", 0.1071, 0, 0.4088], ["S", "4i", 0.3846, 0, 0.5536], ["S", "8j", 0.1139, 0.2294, 0.9004]], "relaxed_in": "r²SCAN+rVV10", "starting_structure": "a calculated one from the Alexandria database"}, "ground_state": {"method": "r²SCAN+rVV10", "program": "dft", "energy_above_hull_meV_per_atom": 95, "band_gap_eV": 0.89, "band_gap_with_spin_orbit_eV": 0.84, "magnetic_order": "antiferromagnetic"}, "notes_on_the_results": {"notes": ["HSE06 with spin–orbit coupling isn't set up here for magnets. The change that the coupling makes in r²SCAN+rVV10 would leave a gap of 1.88 eV, but what it does to this partly filled shell there needn't hold in HSE06."]}, "run_times": {"this_property": ["HSE06 single point with band energies, 2 runs (26 atoms, 12 k-points, bands at 7 k-points, spin-polarised): 20 to 46 min each on 32 vCPUs (Intel Xeon).", "PBEsol+U single point, 2 runs (26 atoms, 6 k-points, spin-polarised): 49 s to 5.3 min each on 4 vCPUs (Intel Xeon).", "PBEsol+U search for the lowest filling of the orbitals (26 atoms, 6 k-points, spin-polarised, light settings): 8.3 min on 4 vCPUs (Intel Xeon).", "Together these used 36 vCPU-hours."]}}